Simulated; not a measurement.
{"formula": "CuP2", "space_group": "P2_1/c", "property": "effective masses", "method": {"name": "r²SCAN without spin–orbit coupling or phonons, as the bare bands' conductivity masses, averaged over each edge's carriers at 300 K", "program": "The DFT code and BoltzTraP2 26.3.1", "known_error": "In our tests against HSE06 with spin–orbit coupling, r²SCAN's mean masses were 8% off for the electrons of 12 semiconductors and 13% off for the holes of nine, which were mostly too light."}, "notes": ["A carrier's mass is the harmonic mean over directions.", "The distance to the next band is the least at one k-point, among the states within 0.1 eV of the edge.", "Coordinates of k are in the reciprocal axes of the conventional cell."], "caution": "Some of these results are doubtful; see the notes after them.", "structure": {"cell": {"a": 5.769, "b": 4.792, "c": 7.507, "beta": 112.52}, "sites": [["Cu", "4e", 0.1459, 0.0399, 0.42], ["P", "4e", 0.2448, 0.7202, 0.6996], ["P", "4e", 0.4072, 0.1164, 0.0807]], "relaxed_in": "r²SCAN", "starting_structure": "a measured one from the Crystallography Open Database"}, "values": {"electron_mass_mₑ": 0.72, "electron_masses_by_direction_mₑ": {"at 10° from c": 0.52, "along b": 0.83, "at 10° from the normal to the bc plane": 0.96}, "electron_density_of_states_mass_mₑ": 1.5, "effective_density_of_conduction_states_at_300_K_per_cm3": 4.7e+19, "conduction_bottom_at": "near k = (0.07, 0, 0.19)", "distance_to_the_next_conduction_band_eV": 0.13, "hole_mass_mₑ": 0.56, "hole_masses_by_direction_mₑ": {"at 25° from the normal to the bc plane": 0.46, "along b": 0.49, "at 25° from c": 0.86}, "hole_density_of_states_mass_mₑ": 2.1, "effective_density_of_valence_states_at_300_K_per_cm3": 7.4e+19, "valence_top_at": "near k = (0.02, 0, −0.23)", "distance_to_the_next_valence_band_eV": 0.31}, "ground_state": {"method": "r²SCAN", "program": "dft", "energy_above_hull_meV_per_atom": 0, "magnetic_order": "none"}, "notes_on_the_results": {"notes": ["HSE06 puts the valence top near k = (0, 0.36, 0), so the holes' masses may differ from these.", "The remaining notes are on the crystal's structure and ground state.", "At its size, the gap in r²SCAN is typically 20 to 40% too narrow, by our tests, and can be under half the real one."]}, "run_times": {"this_property": ["r²SCAN single point with band energies, 2 runs (12 atoms, 48 k-points): 9 s (bands at 2 k-points) and 24 s (bands at 84 k-points) on 4 vCPUs (Intel Xeon).", "r²SCAN single point with band energies, 4 runs (12 atoms, 48 k-points): from 8 s (bands at 320 k-points) to 23 s (bands at 266 k-points) on 16 vCPUs, summing to 70 s.", "BoltzTraP2, band interpolation and Boltzmann transport (12 atoms, 5 bands, 560 irreducible k-points): 6 s on 4 vCPUs (Intel Xeon).", "Together these used 21 vCPU-minutes."]}}